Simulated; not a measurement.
{"formula": "Sr2GaTaO6", "space_group": "I4/m", "property": "point defect", "of": {"defect": "N on O's site", "site": ["O", "4e", 0, 0, 0.2503]}, "method": {"name": "DD-RSH-CAM supercell at one k-point, with the atoms held where r²SCAN left them after a search in PBEsol, and corrected for its size", "program": "VASP 6.6.1, with our DFT code for the band gap and the permittivities, and pydefect 0.10.1 for the correction", "known_error": "Four deep acceptors' levels were 0.4 to 1.2 eV deeper than measured."}, "notes": ["The remaining notes are on the crystal's structure and ground state.", "In a wide-gap oxide of Ti, V, Nb, Ta, Mo or W, the gap in r²SCAN is typically 0 to 15% below the measured edge of absorption, by our tests.", "With spin–orbit coupling a gap in r²SCAN is usually too narrow, so it needn't be nearer the real one than the gap without."], "caution": "Some of these results are doubtful; see the notes after them.", "structure": {"cell": {"a": 5.561, "c": 7.927}, "sites": [["Sr", "4d", 0, 0.5, 0.25], ["Ga", "2a", 0, 0, 0], ["Ta", "2b", 0, 0, 0.5], ["O", "4e", 0, 0, 0.2503], ["O", "8h", 0.2222, 0.2777, 0]], "relaxed_in": "r²SCAN", "starting_structure": "a measured one from the Crystallography Open Database"}, "values": {"host_band_gap_eV": 6.97, "stable_charges": [3, 2, 0, -1], "further_charges_may_be_stable": true, "transition_levels": [{"charges": "+3/+2", "above_valence_band_eV": 1.37, "below_conduction_band_eV": 5.61}, {"charges": "+2/0", "above_valence_band_eV": 2.43, "below_conduction_band_eV": 4.54}, {"charges": "0/-1", "above_valence_band_eV": 2.69, "below_conduction_band_eV": 4.28}]}, "ground_state": {"method": "r²SCAN", "program": "our DFT code", "energy_above_hull_meV_per_atom": 0, "magnetic_order": "none"}, "notes_on_the_results": {"notes": ["Charges from +3 to −1 were calculated, in a supercell of 60 atoms whose images lie 9.6 Å apart. There, at one mean-value k-point, away from Γ, VASP relaxed 19 defect structures with PBEsol, and then, with r²SCAN, the best at each charge that the defect held. A relaxation stops, often at its first step in the second functional, once it is predicted to gain under 4 meV more in the first or 8 meV in the second, and that gain is counted. One that runs out of steps may have up to 50 meV left. The size correction (after Kumagai and Oba) uses a static permittivity of 25 to 27 by axis. Of two sites it is on the one that is lowest at a charge of −1, by 0.08 eV in PBEsol. Its other charges were started only there, and on another site its levels may differ.", "VASP then ran DD-RSH-CAM on five of the defect's structures and on the perfect cell, with the atoms held. Those are the states that were stable in r²SCAN or might become so, and the hybrid hasn't tested any other charge. The valence-band top is the perfect cell's highest level, moved by r²SCAN's step from its k-point to the true top, and the gap of 7.0 eV is DD-RSH-CAM's by our DFT code. These values leave out spin–orbit coupling, which narrows the ground state's gap by 0.11 eV. DD-RSH-CAM's share of exact exchange falls from 100% at short range to 24% at long range, which is the inverse of the crystal's electronic permittivity, and is half way between at 0.3 Å. Where a band edge is made of d levels whose shell isn't full, DD-RSH-CAM's gap can be far too wide: by 1 to 3 eV in the monoxides from MnO to NiO (Liu et al., 2020, J. Phys.: Condens. Matter 32, 015502). In our tests it is 0.7 eV too wide in TiO₂, whose shell is empty, and in LiCoO₂, whose cobalt has no moment, it is 6.5 eV where HSE06 gives 4.2.", "As the Fermi level rises through the gap, the defect's charge goes from +3 to +2, then 0, then −1. (+3/+2) lies 1.37 eV above the valence-band top and 5.61 eV below the conduction-band bottom. (+2/0) lies 2.43 eV above the valence-band top and 4.54 eV below the conduction-band bottom. It takes more than one electron at once, but there the charge +1 lies 0.07 eV higher, so near that a negative U isn't shown. (0/−1) lies 2.69 eV above the valence-band top and 4.28 eV below the conduction-band bottom.", "Counting from the valence-band top, the study from r²SCAN's energies, in HSE06's gap of 5.7 eV, has (+3/+2) at 0.68 eV; (+2/0) at 1.42 eV; (0/−1) at 1.80 eV. That puts (+3/+2) 4.99 eV, (+2/0) 4.24 eV and (0/−1) 3.86 eV below HSE06's conduction-band bottom.", "At a charge of −1, it has 1 Ta at 1.89 Å, 1 Ga at 1.94 Å and 4 Sr at 2.74 to 2.78 Å, where O had 1 Ga at 1.98 Å, 1 Ta at 1.98 Å and 4 Sr at 2.78 Å. At a charge of 0, with one unpaired electron and 69% of the atoms' spin on one N, it has 1 Ga at 1.97 Å, 1 Ta at 2.04 Å and 4 Sr at 2.77 to 2.87 Å, where O had 1 Ga at 1.98 Å, 1 Ta at 1.98 Å and 4 Sr at 2.78 Å. At a charge of +2, with one unpaired electron and 66% of the atoms' spin on one N, it has 1 O at 1.39 Å, 1 Ga at 2.04 Å, 1 Ta at 2.17 Å and 2 Sr at 2.77 to 2.88 Å, where O had 1 Ga at 1.98 Å, 1 Ta at 1.98 Å and 4 Sr at 2.78 Å (of which 2 Sr are now 3.02 Å away), and one O atom has moved 1.6 Å towards the defect's site. At a charge of +3, with two unpaired electrons and 82% of the atoms' spin on one N and one O, it has 1 O at 1.30 Å, 1 Ga at 2.14 Å and 2 Sr at 2.80 to 2.95 Å, where O had 1 Ga at 1.98 Å, 1 Ta at 1.98 Å and 4 Sr at 2.78 Å (of which 2 Sr are now 3.01 to 3.06 Å away and 1 Ta is now 2.28 Å away), and one O atom has moved 1.7 Å towards the defect's site.", "At a charge of +3, DD-RSH-CAM leaves a force of 2.8 eV/Å, net of any in the perfect cell, on an atom, so that state might gain up to some tenths of an eV by relaxing.", "No charge more positive than +3 was calculated, though it may reach one, so a level may be missing. Each charge's spin was chosen at a k-point that splits degenerate levels, and in PBEsol unless another came close there, so a higher one may be the true one. Only the nearest neighbours are listed, so longer bonds may be left out."]}, "run_times": {"this_property": ["Our DFT code, r²SCAN DFPT permittivity and Born charges with their ground state (10 atoms, 4×4×4 k-mesh, further k-points of its own for the field's response): 18 s on 16 vCPUs (Intel Xeon).", "Our DFT code, RPA@r²SCAN dielectric matrix at one q-point with its ground state (10 atoms, 4 k-points, 1,100 empty bands, 150 eV screening cutoff): 12 s on 16 vCPUs (AMD EPYC).", "Our DFT code, DD-RSH-CAM single point (10 atoms, 4×4×4 k-mesh): 23 s on 16 vCPUs (AMD EPYC).", "Our DFT code, DD-RSH-CAM's screened stand-in single point with band energies (10 atoms, 4×4×4 k-mesh, bands at 3 k-points): 36 s on 16 vCPUs (AMD EPYC).", "Our DFT code, HSE06 single point with band energies (10 atoms, 4×4×4 k-mesh, bands at 3 k-points): 24 s on 16 vCPUs (AMD EPYC).", "Our DFT code, r²SCAN single point with band energies (10 atoms, 6×6×6 k-mesh, bands at 4 k-points): 11 s on 4 vCPUs (AMD EPYC).", "Our DFT code, r²SCAN DFPT Γ-point phonons, permittivity and Born charges with their ground state (10 atoms, 4×4×4 k-mesh, further k-points of its own for the field's response): 21 s on 16 vCPUs (Intel Xeon).", "pydefect, finite-size charge corrections, 25 runs: 2 to 4 s each on 4 vCPUs (AMD EPYC), summing to 66 s.", "Its runs, timed or not, include those on the perfect crystal, and the semilocal search for the defect's structures."]}}